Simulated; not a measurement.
{"material": "amorphous SiZrO₄ on monolayer WSe₂", "family": "amorphous insulators on monolayer channels", "design": {"channel": "WSe2", "host": "Si", "guest": "Zr", "share": 0.5, "nitrogen": 0}, "what": "one periodic stack of amorphous SiZrO₄ and monolayer WSe₂, with two interfaces", "formula": "W12Zr21H8O88Se24Si21", "method": "A stack is periodic, with one perfect trigonal prismatic sheet of 12 formula units between the two faces of a film of the insulator. The film was melted and quenched alone by the learned potential PET-MAD, with every mass set to 25 u, and four hydrogens on each face, which extra anions balance (two H₂O in an oxide). Restraints kept it within 21 Å, the anions apart, and each hydrogen on an anion near its face. That potential, with D3's dispersion, laid the sheet on the film and set the stack's height. Then r²SCAN+rVV10 relaxed its atoms for up to about eight steps at Γ, and r²SCAN at one other k-point lined up the sheet and the film's middle by the potentials at their atoms. The insulator's edges are medians over 6 cells of the glass alone, which PET-MAD quenched and r²SCAN relaxed. They are from PBE0 with 1/ε∞ of exact exchange, in one snapshot of PET-MAD's zero-point and 300 K vibrations. The sheet is cut from the 2H crystal, as r²SCAN+rVV10 relaxes that. Its edges are the free sheet's in HSE06, each moved as spin–orbit coupling moves r²SCAN's. The code is our DFT code, but for the crystal, the spin–orbit shifts and the glass's ε∞, which are VASP's.", "check_against_measurements": {"summary": "This method failed its check, against 20 barriers for holes by photoemission on MoS₂ and WS₂ of one or more layers. A change of insulator was 1.31 eV off (root mean square), where 0.5 was allowed and predicting no change gives 1.28. The values were 1.0 eV off, and the worst, one each of TiO₂ and ZnO, 2.5 eV. Three changes of channel on silica were 0.95 eV off, against 0.57. Six conduction edges by internal photoemission were from 0.4 eV too low to 1.4 eV too high. These figures are from before hydrogen was tethered to the anions in the melt. The channel's gap, which the barrier for electrons subtracts, is unchecked, as are the density, the permittivity and the bonds.", "properties": {}}, "caveats": ["The barriers rest on the dipoles of the film's faces, which the potential and the assumed amount of hydrogen set, and the standard errors leave that out. The potential feels no long-range field, and nothing keeps a film unpolarised. So a stack's barriers are for the film's middle, between faces whose own can differ by 2 eV. An insulator that is grown on a sheet may meet it quite differently, and its screening of the sheet's gap isn't included.", "A stack has a gap if r²SCAN gives it over 0.3 eV at its one k-point. The others are averaged in, and the mean is unsound if they are the majority.", "By our own rule, a cell is partly crystallised if its cations' strongest Bragg peak is over half a perfect crystal's. Glassy ones have 0.15 to 0.4 of it, and some lie between.", "The hybrid's gaps of these glasses can miss those of real films by about 2 eV either way. Silica's is 9.9 eV against a measured 8.9 (Afanas'ev and Stesmans, 2000).", "The quick quench leaves defects in some films, such as molecules of water, or silicon with under four anions."], "against_photoemission": "This very pair wasn't compared. In the check's SiO₂ on multilayer WSe₂, the insulator's conduction edge over the channel's valence edge is 0.41 eV below one group's measured value. This design may miss by another amount.", "this_stack": {"electron_barrier_ev": 1.324, "hole_barrier_ev": 4.222, "r2scan_gap_at_one_k_point_ev": 2.284}, "mean_of_all_stacks": {"electron_barrier_ev": 1.36, "hole_barrier_ev": 4.186, "percent_with_a_gap": 100.0}, "partly_crystallised": false, "strongest_bragg_peak_of_the_cations": 0.196, "closest_pair_across_without_hydrogen": {"atoms": "Se–O", "angstrom": 2.97}, "hydrogens_on_no_anion": 0, "oxygens_with_two_or_more_hydrogens": 1, "silicons_with_under_four_anions": 0, "quench_ps": 14.4, "structure_from_learned_potential": {"lattice_angstrom": [[11.424, 0.0, 0.0], [-5.712, 9.894, 0.0], [0.0, 0.0, 27.088]], "sites_fractional": [["W", 0.1671, 0.6789, 0.0619], ["Se", 0.8331, 0.3448, 0.0007], ["Se", 0.8345, 0.3481, 0.1225], ["W", 0.3336, 0.0121, 0.0624], ["Se", 0.0011, 0.68, 0.0004], ["Se", 0.9997, 0.6775, 0.1234], ["W", 0.1677, 0.1788, 0.0627], ["Se", 0.8345, 0.8447, 0.0017], ["Se", 0.8329, 0.8441, 0.1239], ["W", 0.3338, 0.5121, 0.0619], ["Se", 0.9999, 0.1769, 0.0016], ["Se", 0.9997, 0.179, 0.1238], ["W", 0.4989, 0.8443, 0.0624], ["Se", 0.1672, 0.5117, 0.0004], ["Se", 0.1671, 0.5123, 0.1233], ["W", 0.4995, 0.3452, 0.0617], ["Se", 0.167, 0.012, 0.0012], ["Se", 0.1673, 0.012, 0.1241], ["W", 0.6663, 0.6783, 0.062], ["Se", 0.3331, 0.3449, 0.0006], ["Se", 0.3345, 0.3463, 0.1237], ["W", 0.8332, 0.0109, 0.0627], ["Se", 0.5005, 0.6791, 0.0006], ["Se", 0.4999, 0.6781, 0.1236], ["W", 0.6662, 0.1794, 0.0625], ["Se", 0.3339, 0.8457, 0.0005], ["Se", 0.3328, 0.8449, 0.1237], ["W", 0.8335, 0.5132, 0.0613], ["Se", 0.5002, 0.1784, 0.0006], ["Se", 0.5002, 0.1798, 0.1238], ["W", 0.0009, 0.8451, 0.0627], ["Se", 0.6663, 0.5124, 1.0], ["Se", 0.6663, 0.5118, 0.1224], ["W", 0.0008, 0.3458, 0.062], ["Se", 0.6661, 0.0122, 0.002], ["Se", 0.6663, 0.0121, 0.1237], ["O", 0.3459, 0.0929, 0.5362], ["O", 0.933, 0.4752, 0.8403], ["Zr", 0.6141, 0.5031, 0.3839], ["Zr", 0.4906, 0.7035, 0.8296], ["O", 0.5216, 0.1721, 0.6992], ["Si", 0.7015, 0.5871, 0.2593], ["Si", 0.061, 0.7922, 0.4302], ["O", 0.4971, 0.2923, 0.3668], ["O", 0.1449, 0.8127, 0.5876], ["Si", 0.0515, 0.3047, 0.4237], ["O", 0.4705, 0.025, 0.6185], ["O", 0.6727, 0.7224, 0.7854], ["O", 0.4687, 0.7953, 0.4124], ["O", 0.0651, 0.9299, 0.2601], ["O", 0.8685, 0.4077, 0.318], ["Si", 0.7509, 0.4677, 0.4716], ["O", 0.3066, 0.1993, 0.4554], ["Zr", 0.9136, 0.9433, 0.645], ["O", 0.4557, 0.6034, 0.4854], ["O", 0.0787, 0.6363, 0.6772], ["Zr", 0.4128, 0.4607, 0.7316], ["Zr", 0.0007, 0.6636, 0.8151], ["O", 0.9608, 0.3534, 0.392], ["O", 0.5401, 0.6454, 0.697], ["O", 0.6948, 0.3375, 0.5072], ["O", 0.1217, 0.7301, 0.3111], ["O", 0.7454, 0.5727, 0.5631], ["O", 0.899, 0.5794, 0.4901], ["Zr", 0.1669, 0.9168, 0.32], ["O", 0.9305, 0.863, 0.3359], ["O", 0.3501, 0.6908, 0.8739], ["Zr", 0.1245, 0.8247, 0.6606], ["Zr", 0.3018, 0.9092, 0.5226], ["O", 0.9229, 0.7644, 0.6681], ["O", 0.9112, 0.7771, 0.4259], ["O", 0.8977, 0.1052, 0.8088], ["O", 0.692, 0.4552, 0.8496], ["O", 0.8605, 0.9234, 0.7209], ["Zr", 0.3537, 0.5899, 0.4214], ["O", 0.7902, 0.7505, 0.2544], ["Zr", 0.9527, 0.7006, 0.5496], ["O", 0.7258, 0.233, 0.8639], ["O", 0.0575, 0.6575, 0.4106], ["O", 0.901, 0.9601, 0.4919], ["O", 0.6761, 0.9579, 0.4725], ["O", 0.1088, 0.0087, 0.6757], ["O", 0.3305, 0.1473, 0.6349], ["O", 0.1588, 0.9183, 0.3946], ["Si", 0.9911, 0.0226, 0.5399], ["O", 0.9293, 0.1837, 0.4575], ["O", 0.6219, 0.2003, 0.3224], ["O", 0.9577, 0.5432, 0.5886], ["O", 0.0609, 0.4139, 0.6378], ["Zr", 0.8596, 0.0959, 0.7371], ["Zr", 0.7353, 0.6472, 0.8418], ["Zr", 0.0616, 0.5607, 0.3515], ["Si", 0.5572, 0.7086, 0.6416], ["O", 0.767, 0.5131, 0.2277], ["O", 0.4338, 0.0139, 0.7891], ["O", 0.6119, 0.6872, 0.8797], ["O", 0.6864, 0.7032, 0.3795], ["O", 0.7428, 0.337, 0.7756], ["O", 0.506, 0.6075, 0.5959], ["Si", 0.1231, 0.3507, 0.6762], ["O", 0.3123, 0.257, 0.7188], ["O", 0.6371, 0.0828, 0.4049], ["O", 0.6155, 0.4837, 0.7204], ["O", 0.5883, 0.3008, 0.6198], ["O", 0.9278, 0.735, 0.8637], ["O", 0.4362, 0.8149, 0.7667], ["O", 0.7924, 0.9671, 0.9109], ["Si", 0.8015, 0.1081, 0.6], ["Zr", 0.7516, 0.7077, 0.7193], ["Si", 0.3024, 0.1976, 0.5152], ["O", 0.2799, 0.8911, 0.7082], ["O", 0.1469, 0.2361, 0.6473], ["O", 0.8357, 0.4194, 0.6646], ["O", 0.2886, 0.1429, 0.326], ["Si", 0.5489, 0.9436, 0.4382], ["Zr", 0.7543, 0.2681, 0.3785], ["O", 0.4164, 0.4624, 0.3902], ["Si", 0.9913, 0.5054, 0.6443], ["O", 0.4001, 0.3464, 0.5368], ["O", 0.61, 0.9417, 0.8349], ["O", 0.1763, 0.4307, 0.4511], ["O", 0.4035, 0.5223, 0.7977], ["Zr", 0.5359, 0.5377, 0.5315], ["O", 0.4329, 0.9556, 0.4687], ["O", 0.8098, 0.2466, 0.5865], ["Si", 0.321, 0.8702, 0.7624], ["O", 0.5104, 0.2726, 0.2647], ["Si", 0.8313, 0.0203, 0.4552], ["O", 0.9221, 0.082, 0.5779], ["Si", 0.5048, 0.9098, 0.5999], ["O", 0.6422, 0.5203, 0.4649], ["Si", 0.2303, 0.1676, 0.6717], ["Si", 0.4603, 0.1896, 0.3164], ["O", 0.8386, 0.9634, 0.4012], ["Zr", 0.721, 0.3422, 0.2647], ["O", 0.6724, 0.0616, 0.7474], ["Si", 0.914, 0.8874, 0.2762], ["Si", 0.8373, 0.8257, 0.3863], ["O", 0.5503, 0.5452, 0.2397], ["O", 0.3958, 0.8279, 0.5582], ["O", 0.1438, 0.1366, 0.5312], ["Zr", 0.2946, 0.2502, 0.3883], ["O", 0.1144, 0.236, 0.3872], ["O", 0.1084, 0.8209, 0.4891], ["O", 0.8745, 0.005, 0.2676], ["O", 0.984, 0.2941, 0.8906], ["O", 0.7231, 0.7879, 0.6418], ["O", 0.6926, 0.5257, 0.315], ["O", 0.3872, 0.0125, 0.3109], ["O", 0.9654, 0.8914, 0.5731], ["O", 0.7479, 0.4241, 0.4128], ["O", 0.861, 0.6546, 0.7696], ["O", 0.7569, 0.2218, 0.2234], ["O", 0.0159, 0.2744, 0.7203], ["O", 0.2296, 0.5654, 0.3618], ["Si", 0.5527, 0.9746, 0.7848], ["O", 0.2659, 0.4681, 0.6964], ["Zr", 0.6778, 0.3517, 0.7113], ["Zr", 0.7507, 0.3857, 0.5774], ["O", 0.6598, 0.985, 0.5803], ["O", 0.1905, 0.7783, 0.7954], ["Si", 0.7671, 0.3706, 0.8343], ["Zr", 0.7947, 0.0996, 0.8647], ["O", 0.4968, 0.8099, 0.6437], ["O", 0.8272, 0.0765, 0.657], ["Si", 0.4745, 0.1557, 0.6424], ["H", 0.4479, 0.9771, 0.3111], ["H", 0.7621, 0.142, 0.2301], ["H", 0.9443, 0.0926, 0.2785], ["H", 0.4937, 0.4478, 0.2417], ["H", 0.0358, 0.3212, 0.9208], ["H", 0.7309, 0.8702, 0.9101], ["H", 0.9866, 0.3741, 0.8756], ["H", 0.339, 0.7332, 0.9027]]}, "structure_after_r2scan": {"lattice_angstrom": [[11.424, 0.0, 0.0], [-5.712, 9.894, 0.0], [0.0, 0.0, 27.088]], "sites_fractional": [["W", 0.1992, 0.7244, 0.0638], ["Se", 0.8666, 0.3916, 0.0018], ["Se", 0.8668, 0.393, 0.125], ["W", 0.3674, 0.0587, 0.064], ["Se", 0.034, 0.7258, 0.0019], ["Se", 0.0327, 0.7236, 0.1259], ["W", 0.2008, 0.2246, 0.0643], ["Se", 0.8695, 0.8914, 0.0027], ["Se", 0.8663, 0.8908, 0.1257], ["W", 0.367, 0.5585, 0.0635], ["Se", 0.0344, 0.224, 0.0029], ["Se", 0.0326, 0.2242, 0.1256], ["W", 0.5326, 0.8907, 0.0632], ["Se", 0.1994, 0.5578, 0.0021], ["Se", 0.1999, 0.5577, 0.1253], ["W", 0.5336, 0.3916, 0.0633], ["Se", 0.2004, 0.058, 0.0025], ["Se", 0.201, 0.0583, 0.1261], ["W", 0.6999, 0.7254, 0.0632], ["Se", 0.3663, 0.3911, 0.002], ["Se", 0.3677, 0.3923, 0.1254], ["W", 0.8665, 0.0571, 0.0637], ["Se", 0.533, 0.7248, 0.0014], ["Se", 0.5335, 0.7251, 0.1252], ["W", 0.7, 0.2256, 0.0638], ["Se", 0.3656, 0.8913, 0.0021], ["Se", 0.3668, 0.8911, 0.1253], ["W", 0.8671, 0.559, 0.0632], ["Se", 0.5334, 0.2247, 0.0019], ["Se", 0.5343, 0.2261, 0.1257], ["W", 0.0344, 0.8912, 0.0645], ["Se", 0.7001, 0.5586, 0.0013], ["Se", 0.7002, 0.5595, 0.1243], ["W", 0.0329, 0.3912, 0.0638], ["Se", 0.7002, 0.0597, 0.0022], ["Se", 0.6989, 0.0568, 0.1246], ["O", 0.3376, 0.0812, 0.5357], ["O", 0.9228, 0.4641, 0.8402], ["Zr", 0.6026, 0.4862, 0.3836], ["Zr", 0.4848, 0.6979, 0.8294], ["O", 0.5112, 0.1633, 0.6995], ["Si", 0.6871, 0.5691, 0.2595], ["Si", 0.0519, 0.778, 0.4292], ["O", 0.4864, 0.2743, 0.3662], ["O", 0.1375, 0.8021, 0.5868], ["Si", 0.0415, 0.2905, 0.4237], ["O", 0.4581, 0.0119, 0.6195], ["O", 0.6681, 0.7163, 0.7855], ["O", 0.459, 0.7807, 0.412], ["O", 0.0527, 0.9106, 0.2593], ["O", 0.8581, 0.3946, 0.3184], ["Si", 0.7415, 0.4541, 0.4716], ["O", 0.2975, 0.1867, 0.4547], ["Zr", 0.9068, 0.9375, 0.6456], ["O", 0.4446, 0.5882, 0.4844], ["O", 0.0719, 0.6294, 0.677], ["Zr", 0.409, 0.4528, 0.7315], ["Zr", 0.993, 0.6542, 0.8162], ["O", 0.9503, 0.3388, 0.3924], ["O", 0.5379, 0.6365, 0.6959], ["O", 0.6844, 0.3248, 0.5079], ["O", 0.1138, 0.715, 0.3108], ["O", 0.7407, 0.5634, 0.5638], ["O", 0.8897, 0.5652, 0.4904], ["Zr", 0.1567, 0.9014, 0.3185], ["O", 0.9189, 0.8471, 0.3353], ["O", 0.3389, 0.682, 0.8712], ["Zr", 0.1179, 0.8178, 0.6602], ["Zr", 0.2932, 0.8971, 0.5226], ["O", 0.9173, 0.7582, 0.6693], ["O", 0.9014, 0.7618, 0.4257], ["O", 0.8857, 0.0974, 0.81], ["O", 0.6803, 0.4413, 0.8469], ["O", 0.853, 0.9171, 0.7212], ["Zr", 0.3427, 0.574, 0.42], ["O", 0.7764, 0.7323, 0.2552], ["Zr", 0.9458, 0.6903, 0.5491], ["O", 0.7118, 0.2186, 0.8621], ["O", 0.0489, 0.6429, 0.4102], ["O", 0.8888, 0.9442, 0.4927], ["O", 0.666, 0.9446, 0.4723], ["O", 0.1021, 0.0017, 0.6759], ["O", 0.3233, 0.1405, 0.6341], ["O", 0.1483, 0.9046, 0.3934], ["Si", 0.9822, 0.0097, 0.5398], ["O", 0.9207, 0.1682, 0.4576], ["O", 0.6141, 0.1858, 0.3214], ["O", 0.9524, 0.5345, 0.5882], ["O", 0.055, 0.4063, 0.6384], ["Zr", 0.8531, 0.0897, 0.7386], ["Zr", 0.7239, 0.6336, 0.8421], ["Zr", 0.0513, 0.5453, 0.3504], ["Si", 0.5534, 0.7004, 0.6408], ["O", 0.7534, 0.4958, 0.2282], ["O", 0.4272, 0.0086, 0.7886], ["O", 0.5978, 0.6718, 0.8791], ["O", 0.6752, 0.6863, 0.3798], ["O", 0.7399, 0.3262, 0.7741], ["O", 0.5018, 0.5988, 0.5951], ["Si", 0.1185, 0.3438, 0.6766], ["O", 0.3053, 0.2483, 0.7187], ["O", 0.6274, 0.0679, 0.4042], ["O", 0.611, 0.4744, 0.7216], ["O", 0.5823, 0.2883, 0.6194], ["O", 0.9147, 0.7196, 0.8647], ["O", 0.4259, 0.8084, 0.7648], ["O", 0.7697, 0.9446, 0.909], ["Si", 0.7961, 0.101, 0.6001], ["Zr", 0.7474, 0.7003, 0.7204], ["Si", 0.2932, 0.1854, 0.5145], ["O", 0.2712, 0.8864, 0.7082], ["O", 0.1408, 0.2289, 0.647], ["O", 0.8291, 0.4111, 0.6638], ["O", 0.2788, 0.1269, 0.3242], ["Si", 0.5387, 0.9294, 0.4376], ["Zr", 0.7447, 0.2543, 0.3777], ["O", 0.4047, 0.4443, 0.3896], ["Si", 0.9853, 0.4978, 0.6441], ["O", 0.3905, 0.334, 0.5366], ["O", 0.6015, 0.9315, 0.8327], ["O", 0.1657, 0.4173, 0.4511], ["O", 0.3999, 0.5173, 0.7965], ["Zr", 0.5267, 0.5256, 0.5304], ["O", 0.422, 0.9416, 0.4679], ["O", 0.8084, 0.2406, 0.5855], ["Si", 0.3124, 0.8651, 0.7624], ["O", 0.5013, 0.2544, 0.2635], ["Si", 0.821, 0.005, 0.4551], ["O", 0.9137, 0.0699, 0.5779], ["Si", 0.4974, 0.9006, 0.6002], ["O", 0.6329, 0.5071, 0.4652], ["Si", 0.2236, 0.16, 0.6716], ["Si", 0.4511, 0.1729, 0.3154], ["O", 0.8284, 0.947, 0.4013], ["Zr", 0.7122, 0.3254, 0.2631], ["O", 0.6632, 0.052, 0.7451], ["Si", 0.9017, 0.8699, 0.2753], ["Si", 0.8265, 0.8092, 0.3859], ["O", 0.5358, 0.5283, 0.241], ["O", 0.3901, 0.8184, 0.558], ["O", 0.1343, 0.1243, 0.5304], ["Zr", 0.2828, 0.2322, 0.3867], ["O", 0.1046, 0.222, 0.3872], ["O", 0.1, 0.8085, 0.4882], ["O", 0.8636, 0.9878, 0.2659], ["O", 0.9638, 0.2833, 0.8929], ["O", 0.719, 0.7825, 0.6401], ["O", 0.6805, 0.509, 0.3154], ["O", 0.3787, 0.9963, 0.3116], ["O", 0.9598, 0.8811, 0.5736], ["O", 0.7376, 0.4096, 0.413], ["O", 0.8535, 0.644, 0.7701], ["O", 0.7657, 0.2154, 0.2248], ["O", 0.0123, 0.2674, 0.721], ["O", 0.219, 0.5478, 0.3611], ["Si", 0.5445, 0.967, 0.7833], ["O", 0.2628, 0.4613, 0.6957], ["Zr", 0.671, 0.3414, 0.711], ["Zr", 0.7452, 0.3769, 0.5772], ["O", 0.6525, 0.9797, 0.5808], ["O", 0.1816, 0.775, 0.7955], ["Si", 0.7577, 0.3581, 0.8332], ["Zr", 0.7836, 0.088, 0.8674], ["O", 0.491, 0.8003, 0.6435], ["O", 0.8227, 0.0716, 0.6571], ["Si", 0.4656, 0.1454, 0.6425], ["H", 0.4391, 0.9604, 0.3113], ["H", 0.7595, 0.1283, 0.2259], ["H", 0.9381, 0.0788, 0.2688], ["H", 0.4784, 0.431, 0.24], ["H", 0.0446, 0.3048, 0.9111], ["H", 0.7109, 0.8487, 0.9145], ["H", 0.974, 0.3651, 0.8766], ["H", 0.3227, 0.703, 0.9039]]}, "definitions": "The barrier for holes is the channel's valence edge less the insulator's, and that for electrons is the insulator's conduction edge less the channel's. By our own rule, the glass's valence edge passes over one filled level for every 20 anions, which in oxides usually puts it 0.2 to 0.7 eV under the highest, and with nitrogen can put it further. Its conduction edge passes over up to as many empty levels that are spread over fewer than ten atoms.", "run_times": ["r²SCAN and HSE06 on the channel in our DFT code, 2 runs (3 to 12 atoms): 24 to 45 s each on 16 vCPUs (AMD EPYC, Intel Xeon).", "melt, quench and vibrations of the glass with PET-MAD, 6 runs (108 atoms): 3,154 to 3,234 s each on 4 vCPUs (AMD EPYC).", "r²SCAN relaxation of the glass in our DFT code, 6 runs (108 atoms): 109 to 678 s each on 16 vCPUs (AMD EPYC, Intel Xeon).", "levels of the glass in our DFT code, once with HSE06 and twice with dielectric-dependent PBE0, 6 runs (108 atoms): 219 to 726 s each on 16 vCPUs (AMD EPYC, Intel Xeon).", "melt and quench of the film with PET-MAD, 16 runs (138 atoms): 2,340 to 4,537 s each on 4 vCPUs (AMD EPYC).", "relaxation of the sheet on the film with PET-MAD and D3, 16 runs (174 atoms): 453 to 1,020 s each on 4 vCPUs (AMD EPYC).", "r²SCAN+rVV10 relaxation of the stack in our DFT code, 15 runs (174 atoms): 90 to 253 s each on 16 vCPUs (AMD EPYC, Intel Xeon).", "r²SCAN+rVV10 relaxation of the stack in our DFT code, with no result as it stopped with an error, 2 runs: 234 to 244 s each on 16 vCPUs (AMD EPYC)."]}